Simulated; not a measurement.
{"formula": "ZnCo2SbO6", "space_group": "P1", "property": "relaxed structure and formation energy", "method": {"name": "r²SCAN+U (U = 2.3 eV on Co)", "program": "dft", "known_error": "On oxides and halides with a U in our tests, it missed measured formation enthalpies by 0.03 eV per atom and volumes by 1% on average. Its competing phases and elements may have used any of our builds. Put on one zero, their energies agreed within 0.13 meV per atom in nine of ten, but about one magnetic run in fifty ended in another state."}, "notes": ["A learned potential took the relaxation's first steps, and DFT finished it. No distortion of lower symmetry was looked for, except any that an order of spins or orbitals brings, so the crystal may be unstable against one.", "The values with spin–orbit coupling rest on a further run, with no atom moved and the spins started along c. All the others leave it out.", "The hull is built from a list of measured and predicted phases of these elements, in the same method. Most of those were relaxed by a learned potential and then loosely by DFT, which in a few left the potential's cell as it was.", "The energies of the metals with a U, and of O₂, F₂ and Cl₂, each have a shift that is fitted to measured formation enthalpies.", "A label such as Co1 counts that element's sites, in the structure's order.", "The formation energy is relative to hcp Zn, Co's fitted energy, rhombohedral Sb and O₂'s fitted energy.", "Our list of phases has no other structure of this formula, so none was compared.", "Its gap is called direct or indirect in the zone of the magnetic cell, which is twice as large as the crystal's primitive cell and folds its bands.", "In our tests on oxides, the gap in r²SCAN with a U missed measured ones by 0.5 eV on average, and was about as often too wide as too narrow.", "r²SCAN+U can choose the wrong magnetic order, or give one to a crystal that really has none.", "With a U, an order of the d orbitals can distort a crystal far more than it really does."], "caution": "Some of these results are doubtful; see the notes after them.", "structure": {"cell": {"a": 5.08, "b": 5.136, "c": 5.46, "alpha": 62.25, "beta": 89.51, "gamma": 61.36}, "sites": [["Zn", "1a", 0, 0, 0], ["Co", "1a", 0.2677, 0.4615, 0.8158], ["Co", "1a", 0.7824, 0.4331, 0.3636], ["Sb", "1a", 0.4748, 0.0449, 0.439], ["O", "1a", 0.0738, 0.5222, 0.1682], ["O", "1a", 0.2024, 0.9317, 0.6584], ["O", "1a", 0.3899, 0.941, 0.1521], ["O", "1a", 0.5814, 0.2403, 0.6328], ["O", "1a", 0.6865, 0.2511, 0.1632], ["O", "1a", 0.8598, 0.5715, 0.6217]], "relaxed_in": "r²SCAN+U (U = 2.3 eV on Co)", "before_relaxation": {"source": "a calculated one from the Alexandria database", "space_group": "R3", "cell": {"a": 5.129, "c": 14.105}, "sites": [["Zn", "3a", 0, 0, 0], ["Co", "3a", 0, 0, 0.209], ["Co", "3a", 0, 0, 0.7295], ["Sb", "3a", 0, 0, 0.5228], ["O", "9b", 0.0091, 0.3025, 0.1234], ["O", "9b", 0.04, 0.6959, 0.2804]]}}, "values": {"formation_energy_eV_per_atom": -1.443, "energy_above_hull_meV_per_atom": 97, "band_gap_eV": 0.77, "gap_is_direct": false, "least_direct_gap_eV": 0.86, "density_g_per_cm3": 6.26, "volume_Å3_per_atom": 10.63, "magnetic_order": "antiferromagnetic", "kind_of_order_is_decided_in_this_method": true, "net_moment_μB_per_formula_unit": 0.0, "formation_energy_with_spin_orbit_eV_per_atom": -1.439, "band_gap_with_spin_orbit_eV": 0.77, "dimensions_of_bonding": 3, "is_polar": true, "nearest_neighbours_Å": {"Co–O": 1.93, "Sb–O": 1.95, "Zn–O": 1.98}, "neighbours": {"Zn": "6 O at 1.98 to 2.40 Å [ZnO₆ octahedron, uneven bonds, angles 69 to 109°]", "Co1": "6 O at 2.00 to 2.29 Å [CoO₆ octahedron, uneven bonds, angles 74 to 105°]", "Co2": "6 O at 1.93 to 2.17 Å [CoO₆ octahedron, uneven bonds, angles 82 to 100°]", "Sb": "6 O at 1.95 to 2.06 Å [SbO₆ octahedron, angles 81 to 101°]", "O1 and O5": "2 Co (1 at 1.93 and 1 at 2.24 to 2.29 Å), 1 Zn at 2.01 to 2.02 Å and 1 Sb at 2.03 to 2.06 Å", "O2 and O3": "1 Sb at 1.95 to 1.98 Å, 2 Co at 2.00 to 2.18 Å and 1 Zn at 1.98 to 2.21 Å", "O4 and O6": "2 Co at 1.94 to 2.03 Å, 1 Sb at 1.98 to 1.99 Å and 1 Zn at 2.31 to 2.40 Å"}, "shortest_distances_of_other_pairs_Å": {"Co–Sb": 2.9, "Zn–Co": 2.96, "Zn–Sb": 3.57, "Co–Co": 3.58}, "lowest_mixture_of_other_formulas": [{"formula": "ZnCo2O4", "space_group": "Fd-3m", "share_of_atoms": 0.35, "formation_energy_eV_per_atom": -1.439, "structure_is_from": "the Materials Project"}, {"formula": "Zn3Co4Sb2O12", "space_group": "P-1", "share_of_atoms": 0.35, "formation_energy_eV_per_atom": -1.558, "structure_is_from": "the Materials Project"}, {"formula": "CoSb2O6", "space_group": "P4_2/mnm", "share_of_atoms": 0.3, "formation_energy_eV_per_atom": -1.635, "structure_is_from": "the Materials Project"}], "energy_above_that_mixture_meV_per_atom": 97}, "notes_on_the_results": {"notes": ["The crystal's relaxation began in space group R3 with 10 atoms in the primitive cell, and didn't keep that symmetry.", "Through its 6 O, Zn shares a face with 1 Co, edges with 3 Co, and corners with 3 Co and 6 Sb. Through its 6 O, Co1 shares a face with 1 Sb, edges with 3 Zn, and corners with 6 Co (Co–O–Co 127 to 138°) and 3 Sb. Through its 6 O, Co2 shares a face with 1 Zn, edges with 3 Sb, and corners with 3 Zn and 6 Co (Co–O–Co 127 to 138°). Through its 6 O, Sb shares a face with 1 Co, edges with 3 Co, and corners with 6 Zn and 3 Co.", "Occupations of the d shells' natural orbitals, out of 1 for each spin, with U = 2.3 eV on Co: Co2, majority 1.00 × 3, 0.99, 0.61 and minority 0.99 × 2, 0.26, 0.19, 0.07; Co1, majority 1.00 × 2, 0.99, 0.98 × 2 and minority 0.99 × 2, 0.13, 0.11, 0.05.", "The electrons with a U may settle in several states, and this is the lowest that a search found in this cell. The orbitals with a U have less symmetry than the starting structure, and the atoms were free to follow."]}, "run_times": {"relaxation_and_ground_state": ["The learned potential PET-OMat, first guess at the structure, which DFT may not use (10 atoms): 12 s on 4 vCPUs (AMD EPYC).", "r²SCAN+U single point, 8 runs: from 19 s (10 atoms, 98 k-points, spin-polarised) to 53 s (10 atoms, 100 k-points, spin-polarised) on 4 vCPUs (AMD EPYC), summing to 4.2 min.", "r²SCAN+U single point, 25 runs (spin-polarised): from 12 s (10 atoms, 180 k-points, light settings) to 47 s (20 atoms, 192 k-points) on 16 vCPUs (AMD EPYC), summing to 9.8 min.", "r²SCAN+U search for the lowest filling of the orbitals, 3 runs (spin-polarised, light settings): from 76 s (10 atoms, 3×3×3 k-mesh) to 4.9 min (10 atoms, 25 k-points) on 4 vCPUs (AMD EPYC), summing to 10 min.", "r²SCAN+U relaxation, 7 runs (spin-polarised): from 32 s (10 atoms, 100 k-points, 6 steps) to 77 s (20 atoms, 90 k-points, 7 steps) on 16 vCPUs (AMD EPYC), summing to 5.4 min.", "r²SCAN+U single point with band energies, 4 runs (20 atoms, spin-polarised): from 22 s (60 k-points, bands at 15 k-points) to 2.6 min (192 k-points, bands at 304 k-points) on 16 vCPUs (AMD EPYC), summing to 4.7 min.", "r²SCAN+U+SOC single point with band energies (20 atoms, 60 k-points, bands at 15 k-points): 75 s on 16 vCPUs (AMD EPYC).", "Together these used 6.6 vCPU-hours."]}}